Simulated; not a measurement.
{"material": "amorphous SiO₂/largely crystalline HfO₂ with an oxide layer of 50% La and 50% Zr, at 3.6×10¹⁴ cations/cm²", "family": "thinner and thicker dipole layers between amorphous silica and largely crystalline hafnia", "design": {"dopant": "La", "codopant": "Zr", "share": 50, "cations": 4}, "added_cations_1e14_per_cm2": {"La": 1.81, "Zr": 1.81}, "method": "Learned potentials made this structure. NEP89 quenched the two films, and PET-MAD relaxed them, and then, with every mass set to 25 u, melted the middle of the stack at 5000 K, held it at 3200 K for 4.5 ps, cooled it to 1400 K in 9 ps and then to 100 K, and relaxed it. r²SCAN at 500 eV (PAW, Γ point, dipole correction) then relaxed it for up to 12 steps, towards 0.12 eV/Å. Atoms tagged 0 stayed where the potentials put them, and those tagged 2 moved as one body. The undoped stacks' and crystalline oxides' values were calculated beforehand in the DFT code, with the same PAW files. A threshold shift is the vacuum step of a blank, which is the same stack with a layer of HfO₂, less this stack's. The blank's layer has as many cations as this one. What HSE06 adds to the blank is taken from a blank with eight. No cell was tested for whether bonds still join the silica to the hafnia.", "check_against_measurements": "At this dose the method failed its check. With La, Al and Y, mean shifts from the blank were 0.165 V off, where predicting no shift gives 0.166, though the three came out in the measured order. From the stack with no layer, which wasn't the check's zero, they were 0.05 V off. The measured values were interpolated or scaled from other doses, and the other elements and quantities are unchecked at this one. Measured with La alone, in other stacks: −55 mV for each 10¹⁴/cm² (Suarez-Segovia et al., IEEE Electron Device Letters), and −0.35 V from a cap of unknown dose (Sato et al., VLSI Symposium 2008). No measured shift was compared for Zr.", "limits": "There is no silicon channel, gate metal or fixed charge, and the layer was put at the interface by hand. The potentials have no explicit long-range electrostatics. PET-MAD's energies favour large dipoles more than r²SCAN's do, so it probably exaggerates differences between layers. The slab's free faces can set its gap. The melt's height is fixed by an assumed volume for each oxide, which the added thickness mostly repeats.", "note": "This is one small glass. Its step scatters from glass to glass by 0.6 to 1.2 V, depending on the layer, so only the mean of many is a prediction. A state's shares are as the DFT code divides it among the atoms, and another division would give other shares.", "zero_of_the_shifts": "The blank only adds HfO₂ to HfO₂, which should shift nothing, yet its vacuum step lies 0.21 ± 0.05 V from that of the stack with no layer, for an unknown cause. So the zero of these shifts is unsure by about that much, and those from the blank were mostly more negative than the measured ones.", "threshold_shift_of_all_cells_V": {"mean": -0.257, "standard_error": 0.071, "cells": 127, "mean_from_the_stack_with_no_layer": -0.046}, "r2SCAN": {"vacuum_step_hafnia_less_silica_eV": -1.546, "slab_gap_eV": 4.297, "highest_filled_state_shares": {"O": 0.94, "Si": 0.0, "Hf": 0.04, "La": 0.02, "Zr": 0.0}, "lowest_empty_state_shares": {"O": 0.4, "Si": 0.0, "Hf": 0.6, "La": 0.0, "Zr": 0.0}, "threshold_shift_V": -0.348, "largest_force_left_eV_per_angstrom": 0.467, "dopants": {"La": {"effective_coordination_number": 5.36, "oxygen_bond_angstrom": 2.459, "share_of_its_oxygens_on_Si": 0.58, "share_of_its_oxygens_on_Hf": 0.5}, "Zr": {"effective_coordination_number": 4.39, "oxygen_bond_angstrom": 2.048, "share_of_its_oxygens_on_Si": 0.6, "share_of_its_oxygens_on_Hf": 0.4}}, "Si_O_Si_bridges": 43, "oxygens_on_one_Si": 10, "O_O_bonds": 0}, "structure_from_the_learned_potentials": {"cell_angstrom": [10.5, 10.5, 28.0], "elements": "O O O Si O Si O Si O O O Si Si O Si O Si O O Si O O O Si Si O O O Si Si O Si O Si O Si O Si O Si O O Si O Si O O O O Si O O O O O O O O O O Si O Si O Si O O O O O Si O O O O O Hf O Hf Hf Hf Hf O O O O Hf O O Hf O O Hf O O Hf O O Hf O O O Hf O O O O Hf O Hf Hf O O O Hf O Hf O Hf O Hf O O Hf O O O O O O O O O O Hf Hf O Hf O Hf O O Hf O La Zr Zr O O O O La O O O", "tags": "00010110010111000001011011011100011010101001101101001010110000110101000111112111221121212222221222112111212122122211121211122221211211212212211211111111111", "positions_angstrom": [[5.747, 2.725, 7.783], [1.735, 3.892, 5.814], [0.318, 4.396, 7.961], [6.304, 2.91, 9.292], [6.294, 5.914, 7.643], [4.229, 5.542, 15.131], [1.408, 3.856, 10.353], [0.259, 4.372, 6.334], [9.318, 0.576, 5.553], [5.464, 2.629, 12.708], [5.131, 6.697, 5.547], [1.008, 8.721, 12.107], [0.762, 5.027, 9.409], [1.367, 2.494, 12.833], [8.843, 1.992, 6.213], [10.344, 5.91, 5.93], [7.461, 5.685, 8.745], [9.013, 8.357, 6.193], [1.593, 8.544, 7.917], [6.946, 6.284, 11.682], [6.5, 4.325, 5.592], [7.108, 6.49, 10.098], [0.035, 10.082, 12.379], [5.953, 2.95, 6.194], [1.921, 7.92, 9.393], [6.429, 7.566, 12.514], [3.918, 0.04, 8.78], [10.055, 5.682, 10.326], [10.073, 5.998, 11.934], [4.467, 9.023, 9.046], [9.634, 3.344, 5.723], [9.035, 6.769, 6.395], [1.346, 0.962, 8.585], [1.718, 3.835, 11.985], [5.113, 3.555, 10.189], [6.416, 5.857, 6.014], [0.934, 8.599, 10.47], [2.049, 9.017, 6.434], [6.623, 1.44, 9.99], [10.226, 0.905, 8.616], [8.458, 5.932, 12.332], [4.352, 7.884, 7.886], [3.193, 3.701, 6.542], [1.779, 6.303, 9.243], [4.901, 3.804, 11.796], [0.735, 9.336, 5.577], [3.389, 8.314, 10.051], [2.743, 4.895, 15.316], [9.304, 1.963, 7.782], [6.427, 10.417, 10.693], [8.743, 6.346, 7.967], [9.842, 10.011, 7.889], [0.636, 4.944, 12.575], [4.4, 3.028, 5.629], [7.947, 10.015, 11.187], [3.531, 5.275, 7.023], [5.964, 5.059, 12.086], [3.325, 4.184, 12.089], [7.236, 1.981, 5.878], [2.794, 10.474, 6.542], [9.833, 9.723, 6.289], [7.792, 6.409, 5.439], [9.27, 0.367, 11.549], [8.97, 1.46, 12.7], [3.943, 6.858, 6.65], [9.839, 0.984, 10.175], [7.516, 4.09, 9.062], [0.061, 7.438, 12.509], [2.828, 7.73, 5.836], [3.059, 2.506, 7.665], [2.815, 0.906, 7.894], [5.976, 9.309, 9.542], [7.341, 0.081, 16.717], [5.522, 4.477, 15.121], [7.662, 5.303, 17.378], [0.459, 8.542, 17.036], [0.395, 5.753, 22.13], [8.486, 4.761, 14.914], [9.17, 3.958, 16.58], [0.35, 1.726, 18.48], [2.146, 8.417, 21.026], [7.394, 5.753, 22.13], [2.116, 2.959, 18.93], [0.574, 2.905, 16.848], [7.395, 7.006, 20.547], [3.915, 0.45, 16.672], [9.144, 8.416, 21.029], [5.737, 2.896, 18.887], [7.392, 4.282, 20.743], [5.641, 3.166, 21.032], [0.393, 9.532, 20.743], [9.143, 4.605, 22.558], [7.396, 0.501, 22.136], [7.392, 1.755, 20.555], [9.358, 0.378, 18.17], [0.394, 0.5, 22.137], [5.649, 9.854, 22.558], [2.144, 4.603, 22.56], [2.064, 4.237, 17.093], [1.98, 0.478, 18.327], [7.397, 9.534, 20.739], [5.59, 8.259, 18.846], [7.155, 6.848, 18.518], [7.25, 2.836, 16.739], [5.639, 1.798, 22.509], [5.388, 9.302, 14.8], [2.142, 7.046, 22.498], [0.553, 7.029, 18.372], [5.644, 7.048, 22.5], [3.893, 5.753, 22.128], [5.755, 4.275, 17.315], [3.891, 4.28, 20.74], [9.142, 9.852, 22.561], [9.146, 1.796, 22.509], [2.153, 9.75, 16.78], [9.075, 7.848, 18.718], [5.481, 9.594, 16.869], [2.141, 1.793, 22.511], [8.886, 9.193, 16.911], [5.641, 4.608, 22.554], [3.905, 1.646, 18.369], [2.286, 5.764, 18.358], [3.711, 8.416, 16.885], [2.142, 3.163, 21.035], [0.394, 7.005, 20.545], [3.894, 7.006, 20.545], [2.146, 9.851, 22.556], [4.384, 6.756, 14.097], [9.146, 7.046, 22.502], [1.189, 0.206, 15.309], [2.182, 8.196, 18.948], [0.394, 1.753, 20.553], [0.05, 5.419, 17.198], [5.623, 0.445, 18.508], [9.142, 3.165, 21.034], [3.909, 7.021, 18.402], [3.891, 1.754, 20.553], [5.647, 8.417, 21.026], [5.544, 5.643, 18.864], [3.896, 0.5, 22.136], [3.899, 9.533, 20.742], [9.104, 2.926, 18.78], [7.413, 1.483, 18.286], [0.394, 4.28, 20.743], [7.199, 2.84, 14.115], [4.632, 8.64, 13.15], [0.189, 1.37, 14.01], [4.586, 6.002, 16.699], [5.376, 10.132, 11.892], [3.91, 3.26, 17.142], [9.405, 2.318, 15.136], [7.558, 6.92, 14.718], [7.116, 8.017, 16.861], [2.467, 8.817, 12.784], [8.961, 8.573, 15.093]]}, "structure_after_r2SCAN": {"cell_angstrom": [10.5, 10.5, 28.0], "elements": "O O O Si O Si O Si O O O Si Si O Si O Si O O Si O O O Si Si O O O Si Si O Si O Si O Si O Si O Si O O Si O Si O O O O Si O O O O O O O O O O Si O Si O Si O O O O O Si O O O O O Hf O Hf Hf Hf Hf O O O O Hf O O Hf O O Hf O O Hf O O Hf O O O Hf O O O O Hf O Hf Hf O O O Hf O Hf O Hf O Hf O O Hf O O O O O O O O O O Hf Hf O Hf O Hf O O Hf O La Zr Zr O O O O La O O O", "tags": "00010110010111000001011011011100011010101001101101001010110000110101000111112111221121212222221222112111212122122211121211122221211211212212211211111111111", "positions_angstrom": [[5.747, 2.725, 7.783], [1.735, 3.892, 5.814], [0.318, 4.396, 7.961], [6.278, 2.966, 9.278], [6.294, 5.914, 7.643], [4.097, 6.029, 14.745], [1.265, 3.865, 10.375], [0.259, 4.372, 6.334], [9.318, 0.576, 5.553], [5.449, 2.837, 12.664], [5.131, 6.697, 5.547], [0.86, 8.877, 12.024], [0.734, 5.055, 9.401], [1.169, 2.582, 12.88], [8.843, 1.992, 6.213], [10.344, 5.91, 5.93], [7.461, 5.685, 8.745], [9.013, 8.357, 6.193], [1.593, 8.544, 7.917], [6.825, 6.441, 11.617], [6.5, 4.325, 5.592], [7.042, 6.563, 10.031], [-0.126, 10.175, 12.218], [5.953, 2.95, 6.194], [1.94, 7.905, 9.382], [6.462, 7.804, 12.396], [3.918, 0.04, 8.78], [10.03, 5.8, 10.265], [9.972, 6.086, 11.869], [4.483, 9.032, 9.031], [9.634, 3.344, 5.723], [9.035, 6.769, 6.395], [1.346, 0.962, 8.585], [1.577, 3.878, 12.008], [5.056, 3.616, 10.13], [6.416, 5.857, 6.014], [0.9, 8.545, 10.434], [2.049, 9.017, 6.434], [6.642, 1.512, 9.931], [10.226, 0.905, 8.616], [8.337, 5.934, 12.194], [4.352, 7.884, 7.886], [3.193, 3.701, 6.542], [1.811, 6.287, 9.243], [4.773, 3.913, 11.718], [0.735, 9.336, 5.577], [3.399, 8.332, 10.053], [2.612, 5.408, 14.899], [9.304, 1.963, 7.782], [6.393, 10.51, 10.583], [8.743, 6.346, 7.967], [9.842, 10.011, 7.889], [0.549, 5.086, 12.539], [4.4, 3.028, 5.629], [7.859, 10.121, 11.24], [3.531, 5.275, 7.023], [5.777, 5.256, 11.972], [3.197, 4.227, 12.03], [7.236, 1.981, 5.878], [2.794, 10.474, 6.542], [9.833, 9.723, 6.289], [7.792, 6.409, 5.439], [9.165, 0.558, 11.511], [8.843, 1.739, 12.551], [3.943, 6.858, 6.65], [9.761, 1.081, 10.126], [7.516, 4.09, 9.062], [-0.186, 7.598, 12.499], [2.828, 7.73, 5.836], [3.059, 2.506, 7.665], [2.815, 0.906, 7.894], [6.016, 9.345, 9.458], [7.298, 0.832, 16.456], [5.407, 5.028, 14.8], [7.697, 5.952, 17.331], [0.433, 9.086, 16.549], [0.376, 6.601, 21.709], [8.502, 5.911, 14.797], [9.121, 4.808, 16.305], [0.347, 2.442, 17.982], [2.127, 9.265, 20.604], [7.375, 6.602, 21.709], [2.02, 3.769, 18.514], [0.514, 3.744, 16.444], [7.376, 7.854, 20.125], [3.798, 1.118, 16.351], [9.125, 9.265, 20.607], [5.722, 3.727, 18.52], [7.374, 5.13, 20.321], [5.622, 4.014, 20.611], [0.374, 10.38, 20.321], [9.124, 5.454, 22.136], [7.377, 1.349, 21.715], [7.373, 2.603, 20.133], [9.211, 1.142, 18.092], [0.375, 1.348, 21.715], [5.63, 10.702, 22.136], [2.125, 5.451, 22.138], [2.009, 5.007, 16.77], [2.064, 1.251, 18.267], [7.378, 10.382, 20.318], [5.667, 9.093, 18.252], [7.266, 7.709, 18.045], [7.186, 3.636, 16.368], [5.62, 2.646, 22.087], [5.412, 9.738, 14.507], [2.124, 7.894, 22.076], [0.507, 7.744, 18.024], [5.625, 7.896, 22.079], [3.874, 6.601, 21.707], [5.732, 5.059, 16.963], [3.872, 5.128, 20.319], [9.123, 10.7, 22.139], [9.127, 2.644, 22.087], [2.112, 10.398, 16.822], [9.113, 8.731, 18.426], [5.449, 10.369, 16.496], [2.123, 2.641, 22.09], [9.077, 10.216, 16.616], [5.623, 5.456, 22.133], [3.865, 2.416, 18.014], [2.272, 6.584, 18.018], [3.683, 9.124, 16.497], [2.123, 4.011, 20.614], [0.375, 7.853, 20.124], [3.876, 7.854, 20.124], [2.128, 10.699, 22.134], [4.157, 7.131, 13.601], [9.128, 7.894, 22.081], [0.568, 1.125, 16.041], [2.129, 9.067, 18.492], [0.375, 2.601, 20.132], [0.041, 6.177, 16.923], [5.558, 1.274, 18.152], [9.123, 4.013, 20.613], [3.926, 7.748, 17.958], [3.872, 2.602, 20.132], [5.628, 9.265, 20.605], [5.54, 6.549, 18.401], [3.877, 1.348, 21.714], [3.88, 10.381, 20.32], [9.121, 3.709, 18.356], [7.356, 2.301, 17.951], [0.375, 5.128, 20.322], [7.172, 3.709, 13.789], [4.467, 9.002, 12.985], [-0.247, 1.668, 14.115], [4.404, 6.646, 16.262], [5.211, 10.337, 11.657], [3.874, 4.027, 16.836], [9.212, 3.111, 14.846], [8.196, 8.17, 14.025], [7.59, 8.72, 16.278], [2.268, 9.095, 12.751], [9.181, 10.351, 14.625]]}, "run_times": ["melt and quench of 2 cells with the learned potential PET-MAD, 64 runs (155 atoms): 3,767 to 5,596 s each on 4 vCPUs (AMD EPYC, Intel Xeon).", "r²SCAN relaxation, 128 runs (155 atoms): 109 to 782 s each on 16 vCPUs (AMD EPYC, Intel Xeon).", "HSE06 single point, 3 runs (155 atoms): 532 to 714 s each on 16 vCPUs (AMD EPYC, Intel Xeon)."]}